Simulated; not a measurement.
{"material": "amorphous Ti₅₅Ge₄₅ oxide", "family": "optical oxide films and glasses", "design": {"base": "Ge", "second": "Ti", "second_percent": 55, "third": null, "third_percent": 0, "fourth": null, "fourth_percent": 0}, "nominal_atomic_percent": {"Ge": 15.0, "O": 66.67, "Ti": 18.33}, "method": "One cell of this glass, which learned potentials quenched from the melt and DFT then relaxed. One cell's values scatter about the glass's. Springs kept the hot anions from pairing. So fast a quench leaves more disorder than a real glass has, and the composition may really crystallise or unmix. VASP then calculated the cells in r²SCAN+rVV10 at one k-point, without spin. A cell counts as relaxed if no force is over 0.15 eV/Å. A learned potential proposes how the ions follow a strain or a field, and directions in which it slides are pinned. That can leave one cell's modulus a fifth too high. The moduli are Voigt's averages, an upper bound. Neighbours are counted within 1.32 times the cation's usual distance to its three nearest anions, and their means are over the cations. The mean bond length averages each kind of bond's median. The formation energy is from the elements' crystals and molecules, whose runs had their own cutoff and k-meshes, with no correction. The electrons' responses are plain r²SCAN's. The spectrum is of independent electrons on a finer mesh, with the empty bands raised by HSE06's shift. Tauc's line is fitted where α is 30,000 to 200,000 per cm, and no gap is given where it ends well below the cells' lowest transitions. The index is at 633 nm, from ε∞ in a finite field, with that spectrum's dispersion.", "check_against_measurements": {"summary": "Against measurements on dense films and bulk glasses of oxides and oxynitrides, this method's mean error, and its root-mean-square error in a change, were: density 1% low and 5% (45 cases); Young's modulus 18% low and 21% (29 cases); index 1% high and 3% (34 cases); dielectric constant κ 3% low and 37% (76 cases); Tauc gap 13% low and 23% (31 cases, and 1 with no value). Over amorphous materials of all sorts, they were 1% high and 2% for 50 bond lengths, and 1% high and 13% for 53 coordination numbers. No formation energy or thermal conductivity was compared.", "properties": {"density": {"bar": "met", "least_change_taken_as_resolved": "12%"}, "Young's modulus": {"bar": "missed, with an error in a change of 21% (23% among films), against a bar of 11% and 64% for predicting no change", "least_change_taken_as_resolved": "26%"}, "refractive index": {"bar": "missed, with an error in a change of 4.1% among films, against a bar of 3.5% and 19% for predicting no change", "least_change_taken_as_resolved": "7%"}, "dielectric constant κ": {"bar": "missed, with an error in a change of 37% (45% among films), against a bar of 15% and 90% for predicting no change", "least_change_taken_as_resolved": "57%"}, "Tauc gap": {"bar": "missed, with an error in a change of 23%, against a bar of 9% and 39% for predicting no change", "least_change_taken_as_resolved": "26%"}, "mean bond length": {"bar": "missed, with an error in a change of 2.7% among films, against a bar of 2% and 22% for predicting no change", "least_change_taken_as_resolved": "4%"}, "mean coordination number": {"bar": "missed, with an error in a change of 13% (15% among films), against a bar of 10% and 69% for predicting no change", "least_change_taken_as_resolved": "17%"}}}, "atoms_in_the_cell": {"Ge": 15, "O": 66, "Ti": 18}, "density_g_per_cm3": 3.911, "youngs_modulus_gpa": 72.97, "mean_coordination": 4.879, "mean_bond_length_angstrom": 1.854, "formation_energy_ev_per_atom": -2.551, "static_dielectric_constant": 18.76, "refractive_index": 2.03, "tauc_gap_ev": 4.286, "bulk_modulus_gpa": 49.468, "shear_modulus_gpa": 29.091, "electronic_dielectric_constant": 3.944, "hse06_gap_between_levels_at_gamma_ev": 4.342, "failures": [], "structure_from_the_learned_potential": {"cubic_cell_side_angstrom": 10.875, "positions_angstrom": {"Ge": [[6.221, 9.711, 3.584], [2.756, 7.915, 1.186], [10.826, 3.875, 6.505], [6.259, 7.2, 5.241], [7.769, 7.714, 1.336], [1.075, 9.555, 3.609], [8.312, 2.324, 3.246], [5.733, 0.999, 1.653], [9.749, 9.839, 10.558], [2.635, 5.499, 6.111], [7.664, 4.01, 5.821], [6.13, 3.318, 10.77], [10.055, 5.46, 9.098], [2.143, 10.529, 0.467], [4.633, 10.697, 9.745]], "O": [[10.67, 1.411, 9.203], [9.379, 4.58, 5.689], [7.645, 10.451, 4.291], [9.791, 3.168, 10.768], [2.756, 0.951, 1.467], [7.341, 5.641, 5.209], [9.642, 1.303, 3.794], [1.924, 2.546, 8.371], [3.64, 9.898, 6.964], [3.727, 7.534, 2.593], [0.845, 5.103, 9.676], [6.702, 8.893, 2.109], [1.937, 9.397, 2.116], [9.697, 10.029, 6.322], [7.287, 2.869, 4.545], [1.192, 10.847, 7.43], [1.975, 3.27, 0.166], [4.972, 2.479, 0.996], [5.222, 9.251, 8.982], [8.487, 6.362, 2.281], [7.376, 1.501, 2.028], [2.885, 0.299, 9.743], [1.105, 5.173, 6.923], [4.826, 1.142, 8.51], [9.678, 7.618, 5.636], [2.571, 4.805, 2.103], [1.743, 8.587, 4.878], [1.322, 0.308, 4.179], [7.366, 4.035, 0.885], [4.986, 6.174, 4.618], [9.148, 8.488, 0.573], [3.799, 4.217, 6.263], [3.812, 2.861, 3.488], [5.26, 4.588, 9.993], [7.14, 3.429, 7.317], [2.396, 5.601, 4.347], [0.455, 10.364, 0.183], [0.958, 8.163, 7.65], [2.794, 1.616, 6.019], [6.323, 7.662, 6.92], [10.226, 9.287, 3.444], [10.611, 2.037, 6.32], [5.388, 8.842, 4.863], [0.817, 3.62, 4.899], [10.716, 6.004, 3.834], [5.208, 5.329, 1.899], [1.193, 7.163, 0.928], [5.495, 1.898, 6.072], [7.721, 7.834, 4.314], [3.213, 7.052, 6.687], [8.504, 1.229, 7.996], [9.122, 5.722, 10.505], [1.131, 2.695, 2.768], [5.684, 10.855, 0.247], [9.529, 6.752, 8.104], [5.135, 0.125, 3.036], [10.105, 3.889, 8.215], [0.159, 4.922, 1.519], [8.73, 0.354, 10.82], [3.426, 6.509, 0.098], [6.966, 2.255, 9.67], [9.775, 9.609, 8.806], [6.627, 10.644, 7.065], [9.222, 3.743, 2.813], [3.309, 9.21, 0.146], [6.626, 7.122, 0.151]], "Ti": [[2.353, 8.65, 6.565], [9.035, 4.684, 1.166], [3.988, 5.869, 3.175], [2.778, 2.686, 1.923], [0.394, 1.8, 4.338], [10.199, 0.596, 7.545], [6.46, 1.572, 7.593], [0.965, 4.684, 3.301], [10.108, 8.309, 7.429], [0.792, 3.048, 9.666], [8.874, 1.848, 9.84], [1.601, 5.419, 0.517], [8.991, 9.324, 4.763], [5.2, 6.015, 0.256], [2.647, 0.945, 7.719], [4.061, 2.666, 5.329], [5.488, 9.303, 7.179], [9.07, 6.32, 4.431]]}}, "structure_relaxed_by_dft": {"cubic_cell_side_angstrom": 10.849, "positions_angstrom": {"Ge": [[6.183, 9.682, 3.593], [2.77, 7.906, 1.186], [10.806, 3.866, 6.487], [6.236, 7.177, 5.241], [7.749, 7.695, 1.357], [1.07, 9.517, 3.601], [8.293, 2.309, 3.254], [5.712, 0.987, 1.653], [9.715, 9.824, 10.547], [2.654, 5.483, 6.095], [7.646, 4.005, 5.832], [6.095, 3.304, 10.729], [10.019, 5.452, 9.086], [2.116, 10.529, 0.479], [4.568, 10.619, 9.749]], "O": [[10.648, 1.423, 9.195], [9.354, 4.583, 5.69], [7.608, 10.441, 4.29], [9.765, 3.176, 10.751], [2.771, 0.962, 1.477], [7.322, 5.632, 5.189], [9.645, 1.298, 3.774], [1.951, 2.547, 8.334], [3.62, 9.899, 6.931], [3.753, 7.488, 2.581], [0.849, 5.105, 9.644], [6.649, 8.869, 2.106], [1.96, 9.373, 2.116], [9.693, 10.016, 6.308], [7.272, 2.848, 4.563], [1.202, 10.832, 7.427], [1.99, 3.275, 0.156], [4.945, 2.475, 0.995], [5.153, 9.173, 8.965], [8.466, 6.351, 2.316], [7.362, 1.493, 2.021], [2.829, 0.313, 9.719], [1.121, 5.163, 6.908], [4.786, 1.084, 8.484], [9.626, 7.617, 5.617], [2.57, 4.8, 2.078], [1.712, 8.527, 4.874], [1.351, 0.287, 4.183], [7.359, 4.013, 0.843], [4.975, 6.139, 4.601], [9.134, 8.482, 0.614], [3.818, 4.198, 6.266], [3.828, 2.921, 3.478], [5.239, 4.569, 9.919], [7.098, 3.427, 7.328], [2.405, 5.571, 4.329], [0.411, 10.395, 0.27], [0.947, 8.139, 7.627], [2.747, 1.646, 5.966], [6.316, 7.631, 6.928], [10.192, 9.266, 3.424], [10.598, 2.026, 6.3], [5.344, 8.816, 4.882], [0.804, 3.619, 4.877], [10.694, 6.001, 3.842], [5.194, 5.288, 1.826], [1.192, 7.157, 0.936], [5.469, 1.854, 6.072], [7.679, 7.844, 4.304], [3.237, 7.039, 6.677], [8.498, 1.248, 7.975], [9.121, 5.757, 10.513], [1.147, 2.694, 2.754], [5.665, 10.821, 0.24], [9.477, 6.72, 8.064], [5.103, 0.139, 3.053], [10.086, 3.871, 8.206], [0.169, 4.914, 1.508], [8.687, 0.371, 10.785], [3.409, 6.507, 0.071], [6.917, 2.22, 9.631], [9.769, 9.601, 8.792], [6.64, 10.589, 7.086], [9.196, 3.75, 2.831], [3.304, 9.214, 0.135], [6.629, 7.104, 0.142]], "Ti": [[2.351, 8.619, 6.552], [9.05, 4.612, 1.136], [4.004, 5.809, 3.146], [2.799, 2.706, 1.903], [0.426, 1.794, 4.321], [10.194, 0.591, 7.529], [6.442, 1.55, 7.595], [0.957, 4.682, 3.287], [10.07, 8.282, 7.399], [0.822, 3.04, 9.611], [8.837, 1.856, 9.812], [1.615, 5.43, 0.492], [8.966, 9.322, 4.753], [5.191, 6.01, 0.196], [2.683, 0.932, 7.66], [4.065, 2.659, 5.307], [5.47, 9.267, 7.175], [9.021, 6.311, 4.37]]}}, "run_times": ["melt and quench on the learned potential PET-MAD-S 1.6 (with VASP's single points, to correct its pressure), 6 runs (99 to 102 atoms): 5,816 to 9,157 s each on 4 vCPUs (AMD EPYC, Intel Xeon).", "r²SCAN+rVV10 relaxation in VASP, 6 runs (99 to 102 atoms): 546 to 6,914 s each on 16 vCPUs (AMD EPYC, Intel Xeon).", "r²SCAN response to a field in VASP, 4 runs (99 to 102 atoms): 1,301 to 4,723 s each on 16 vCPUs (AMD EPYC, Intel Xeon).", "r²SCAN response to a field in VASP (again, by damped steps, as the Born charges had missed their sum rule) (99 atoms): 6,562 s on 16 vCPUs (AMD EPYC).", "r²SCAN+rVV10 force constants in VASP, 4 runs (99 to 102 atoms): 1,236 to 2,719 s each on 16 vCPUs (AMD EPYC).", "r²SCAN+rVV10 elastic constants in VASP, 5 runs (99 to 102 atoms): 1,967 to 2,762 s each on 16 vCPUs (AMD EPYC, Intel Xeon).", "HSE06 levels in VASP, 4 runs (99 to 102 atoms): 223 to 447 s each on 16 vCPUs (AMD EPYC, Intel Xeon).", "r²SCAN optical spectrum in VASP, 4 runs (99 to 102 atoms): 769 to 1,433 s each on 16 vCPUs (AMD EPYC, Intel Xeon).", "r²SCAN+rVV10 elastic constants in VASP, with no result: 2,397 s on 16 vCPUs (Intel Xeon)."]}